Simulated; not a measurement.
{"formula": "CuCdAlTe3", "space_group": "Cm", "property": "point defect", "of": {"defect": "Cu on Cd's site"}, "method": {"name": "r²SCAN+rVV10 supercell at one k-point, searched from several starting structures in PBEsol, corrected for its size, and set against HSE06's band edges", "program": "VASP 6.6.1, with our DFT code for the band edges and the permittivity, and pydefect 0.10.1 for the correction", "known_error": "This sort of defect wasn't checked systematically, but donors' levels deeper than 0.1 eV were 0.4 eV from measured ones on average, and anion vacancies' 0.6 eV; formation energies were 0.5 eV off for Schottky and Frenkel pairs, nearly all in halides, and a like calculation of neutral oxygen vacancies was 0.8 eV off."}, "notes": ["Charges from +1 to −3 were calculated, in a supercell of 48 atoms whose images lie 10.7 Å apart. There, at one mean-value k-point, away from Γ, VASP relaxed 17 defect structures with PBEsol, and then, with r²SCAN+rVV10, the best at each charge that the defect held. A relaxation stops, often at its first step in the second functional, once it is predicted to gain under 4 meV more in the first or 8 meV in the second, and that gain is counted. One that runs out of steps may have up to 50 meV left. The size correction (after Kumagai and Oba) uses a static permittivity of 10.5 to 10.7 by axis.", "Only the nearest neighbours are listed, so longer bonds may be left out.", "The remaining notes are on the crystal's structure and ground state.", "r²SCAN+rVV10 puts Cu's and Ag's filled d levels too high, so such a compound's gap is typically 0.6 to 1.1 eV too narrow, and can close."], "caution": "Some of these results are doubtful; see the notes after them.", "values": {"stable_charges": null, "transition_levels": null, "formation_energy_with_fermi_level_at_valence_band_top_eV": null, "formation_energy_with_fermi_level_in_mid_gap_eV": null}, "structure": {"cell": {"a": 14.451, "b": 4.342, "c": 6.21, "beta": 115.33}, "sites": [["Cu", "2a", 0, 0, 0], ["Cd", "2a", 0.3326, 0, 0.3168], ["Al", "2a", 0.6598, 0, 0.6341], ["Te", "2a", 0.1513, 0, 0.8802], ["Te", "2a", 0.5046, 0, 0.2199], ["Te", "2a", 0.8347, 0, 0.606]], "relaxed_in": "r²SCAN+rVV10", "starting_structure": "a calculated one, made by putting other elements into a structure from the Materials Project or the Crystallography Open Database and relaxing it with the learned potential PET-OMat"}, "ground_state": {"method": "r²SCAN+rVV10", "program": "our DFT code", "energy_above_hull_meV_per_atom": 16, "magnetic_order": "none"}, "notes_on_the_results": {"notes": ["The band edges are HSE06's, by our DFT code, 1.5 eV apart. Aligned by the mean electrostatic potential, HSE06's valence-band top lies 0.43 eV below r²SCAN+rVV10's, and its conduction-band bottom 0.10 eV above r²SCAN+rVV10's, whose gap is 0.98 eV with the supercell's settings. These values leave out spin–orbit coupling, which narrows the ground state's gap by 0.10 eV. Unless it is said below, a deep level stays put while those edges move, so its depth changes by that edge's shift.", "The defect's levels aren't settled, since at a charge of −3 the whole cell rearranged. Started from the same rearrangement, the perfect supercell gains nothing that matters in PBEsol, so the rearrangement is the defect's own, and reaches too far for this cell.", "The study goes on without counting those runs of the defect, so none of the numbers below is settled. As the Fermi level rises through the gap, the defect's charge goes from 0 to −1. (0/−1) lies 0.27 eV above the valence-band top and 1.24 eV below the conduction-band bottom.", "At a charge of −1, it has 4 Te at 2.59 Å, where Cd had 4 Te at 2.80 to 2.85 Å. At a charge of 0, with one unpaired electron and 69% of the atoms' spin on five Cu and three Te, it has 4 Te at 2.57 to 2.62 Å, where Cd had 4 Te at 2.80 to 2.85 Å.", "Formation energy, not settled: −0.25 eV with the Fermi level in mid-gap (0.23 eV at the valence-band top and −1.01 eV at the conduction-band bottom), under the conditions of growth that favour the defect most, with chemical potentials, counted from the elements at 0 K, of −0.13 eV for Cu and −1.03 eV for Cd, in equilibrium with solid CdTe from the Materials Project and solid CuTe from the Materials Project. Under the conditions that favour it least, it costs 0.20 eV more. Where the energy is below zero, the defect would form until it had moved the Fermi level. These energies put the crystal 16 meV per atom above its competing phases of other formulas, which is within the functional's error, so it is taken as level with them, which narrows the chemical potentials' range or fixes them.", "At a charge of 0 the defect can capture an electron from the conduction-band bottom, which frees 1.24 eV. Its luminescence isn't settled, since its levels aren't, so these numbers are only for information. The atoms then move, by 1.0 amu^½ Å in mass-weighted distance, and give 0.07 eV to phonons, so the emission peaks at 1.18 eV. Of that relaxation, 0.04 eV is the correction for the cell's size, mostly for the ions' polarisation beyond it. The motion and its forces are only those within the cell. They relax too little within the cell for the phonons' energy to be told from noise, but by a classical estimate the band is 0.14 eV wide at half its height at 300 K. As it came, that energy is 27 meV, for a Huang–Rhys factor of 2.4, which is only for information. The two states' parabolas cross 5.2 eV up, which is the classical barrier to capture without light. Any error in HSE06's gap passes into these energies.", "At a charge of −3 at least one starting structure didn't settle, or rearranged the whole cell, and is left out. Where Cu has a partly filled d or f shell, its levels are less sure, since r²SCAN misplaces such a shell.", "These further numbers aren't settled. Another state at a charge of −3 isn't counted, since the whole cell rearranged. If it is counted, then by r²SCAN+rVV10's own states, at +1, 0, −1, −2 and −3, the uncounted state at a charge of −3 misses being stable by 0.70 eV."]}, "run_times": {"this_property": ["Our DFT code, r²SCAN single point, 2 runs (6 atoms): 11 s (48 k-points) and 22 s (243 k-points) on 4 vCPUs (AMD EPYC).", "Our DFT code, r²SCAN single point with band energies, 3 runs (6 atoms): from 10 s (48 k-points, bands at 5 k-points) to 23 s (48 k-points, bands at 110 k-points) on 4 vCPUs (AMD EPYC), summing to 46 s.", "Our DFT code, HSE06 single point with band energies (6 atoms, 72 k-points, bands at 1 k-point): 59 s on 16 vCPUs (AMD EPYC).", "Our DFT code, r²SCAN DFPT Γ-point phonons, permittivity and Born charges with their ground state (6 atoms, 135 k-points, further k-points of its own for the field's response): 52 s on 16 vCPUs (AMD EPYC).", "pydefect, finite-size charge corrections, 23 runs: 2 to 3 s each on 4 vCPUs, summing to 55 s.", "Its runs, timed or not, include those on the perfect crystal, and any on an element, but not those behind its hull of competing phases."]}}